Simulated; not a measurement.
{"fragment": "CH2CHCCH2", "formula": "C4H5", "face": "Rh(111)", "about": "Part of a network of reactions for the thermal atomic layer deposition of Rh on itself. The slab was cut from the crystal at rev-vdW-DF2's lattice (a = 3.811 Å), and is 6.6 Å thick, with its lowest 50% of atoms held. In rev-vdW-DF2's tests of this slab with Cl, CO and an adatom, a finer k-mesh than the energies' moved an energy of adsorption by up to 0.01 eV (0.6%), a wider cell (where the site was the same) by 0.04 eV (2.1%), and more held layers by 0.06 eV (3.0%), where the percentages are of those energies' mean size. The clean slab has no moment in rev-vdW-DF2, but r²SCAN+rVV10 has a magnetic state that is 3 meV an atom lower, which isn't used.", "method": "Plane-wave PAW DFT. rev-vdW-DF2 made the structures and vibrations, from starts that learned potentials proposed, and r²SCAN+rVV10, optB88-vdW and RPBE are single points on those structures. optB88-vdW is close kin to rev-vdW-DF2, so their agreement shows little, and RPBE has no dispersion, so it binds large fragments too weakly. A star marks what is adsorbed. Each fragment is alone in its cell on a clean face, where a film that grows is crowded and rough. Energies are electronic, with no zero-point energy unless they say so. The slab is Rh64, with its lowest 32 atoms held, in a cell of 1.01 nm² by 22.5 Å, with a dipole correction. Its k-mesh is 2×2 shifted for structures and 3×3 shifted for energies, which are extrapolated from a Gaussian smearing of 0.2 eV. Each energy had a search for lower electronic states. rev-vdW-DF2's also tested for a magnet, and the other methods have spin only where it found one. Free molecules and solids were relaxed in rev-vdW-DF2 too, in cells and meshes of their own, and each method has one cutoff for them and the slab. Atoms count as bonded within 1.22 times the sum of their covalent radii plus 0.1 Å, and hollows of different stacking aren't told apart. Wavenumbers are with the slab held still, so by the reduced mass the stretch of a bond to one of its atoms is too low, by up to about half where that atom is much the lighter.", "search": "The learned potential PET-MAD relaxed 112 starts, which were made by docking it at random sites. It then tried 64 changes to the lowest. Another learned potential relaxed 144 more starts. DFT relaxed 5 of the proposed structures.", "known_errors": ["Against 9 binding energies of H, O and small molecules on Ru, Rh and Ir, derived from measurements, the mean absolute error was 0.33 eV (29% of the mean size) in rev-vdW-DF2, 0.49 (43%) in r²SCAN+rVV10, 0.33 (29%) in optB88-vdW and 0.29 (25%) in RPBE. In rev-vdW-DF2, all of them were too strong. RPBE's error is mostly that of NH₃ and two alkanes, which it binds too weakly or not at all. In rev-vdW-DF2, 7 differences between them of over 0.2 eV (0.61 on average) were 25% off, and 100% had the right sign. So rev-vdW-DF2 missed our pass mark (0.2 eV and 25%, with differences under 50% off and 85% right in sign). Trends between faces are barely tested. No measured case had a halogen, a precursor or a large ligand, or was on Mo or a compound.", "A random 75 early fragments were searched again, about three times as hard and from another seed. In rev-vdW-DF2 that found a state over 0.1 eV lower (3% of a mean formation energy) in 6 of them, by at most 0.8 eV. The larger ones among them had had about 50 to 65 starts on PET-MAD, where later ones have 112."], "first_starts_that_became_something_else_on_PET-MAD": {"cyclo[CCH2CH2CH]*": 1, "CH2CCH2CH*": 1}, "formation_energy_eV": {"reaction": "4 CH4(g) → CH2CHCCH2* + 5.5 H2(g)", "rev-vdW-DF2": 2.93, "r²SCAN+rVV10": 3.19, "optB88-vdW": 2.99, "RPBE": 4.55, "range": "1.62 eV, 47% of their mean size (0.26 eV without RPBE)", "signs": "agree"}, "in_rev-vdW-DF2": {"bonded": "C to 1 Rh (×3); C to 3 Rh", "bonds_to_the_slab_Å": {"C1–Rh(s)": [2.11], "C4–Rh(s)": [2.01, 2.29, 2.49], "C5–Rh(s)": [2.18], "C7–Rh(s)": [2.1]}, "own_bonds_Å": {"C1–H2": 1.1, "C1–H3": 1.1, "C1–C4": 1.45, "C4–C5": 1.44, "C5–H6": 1.1, "C5–C7": 1.47, "C7–H8": 1.1, "C7–H9": 1.1}, "bader_charge_e": -0.28, "bader_charges_e": {"C1": -0.1, "H2": 0.05, "H3": 0.03, "C4": -0.19, "C5": -0.07, "H6": 0.04, "C7": -0.1, "H8": 0.02, "H9": 0.04}, "work_function_eV": {"clean": 5.43, "with_it": 4.85}, "d_band_centre_of_the_bonded_atoms_when_clean_eV": -1.77, "largest_move_of_a_slab_atom_Å": 0.11, "wavenumbers_cm-1": "111 134 190 302 375 414 454 500 517 627 639 800 885 918 969 995 1082 1112 1194 1350 1389 1393 2938 2942 2953 3020 3022", "poses_and_their_eV_above_it_on_the_structures_mesh": [["C to 1 Rh (×3); C to 3 Rh", 0.0], ["C to 1 Rh (×3); C to 2 Rh", 0.03], ["C to 1 Rh (×2); C to 2 Rh (×2)", 0.16], ["C to 1 Rh (×3); C to 2 Rh", 0.26]], "structure_Å": "C1 0.00 0.00 2.11; H2 -0.12 1.04 2.42; H3 0.70 -0.56 2.74; C4 -1.20 -0.69 1.68; C5 -1.61 -1.99 2.12; H6 -0.93 -2.54 2.80; C7 -3.03 -2.36 2.12; H8 -3.24 -3.33 2.59; H9 -3.71 -1.57 2.49; Rh(s) 0.56 0.05 0.07; Rh(s) -0.85 -2.31 0.11; Rh(s) -2.20 0.08 0.11; Rh(s) -3.55 -2.33 0.09"}, "run_times": ["a search for a fragment's poses with the learned potential PET-MAD (73 atoms): 481 s on 16 vCPUs (AMD EPYC).", "relaxations with a learned potential, and not DFT (73 atoms): 17 s on one shared H100.", "rev-vdW-DF2 relaxation of a slab, 6 runs (64 to 73 atoms): 27 to 164 s each on 16 vCPUs (AMD EPYC, Intel Xeon).", "rev-vdW-DF2 single point on a slab, with a search for lower electronic states, 3 runs (64 to 73 atoms): 21 to 316 s each on 16 vCPUs (AMD EPYC).", "r²SCAN+rVV10 single point on a slab, with a search for lower electronic states, 2 runs (64 to 73 atoms): 103 to 157 s each on 16 vCPUs (AMD EPYC).", "optB88-vdW single point on a slab, with a search for lower electronic states, 2 runs (64 to 73 atoms): 43 to 53 s each on 16 vCPUs (AMD EPYC).", "RPBE single point on a slab, with a search for lower electronic states, 2 runs (64 to 73 atoms): 26 to 39 s each on 16 vCPUs (AMD EPYC).", "rev-vdW-DF2 force constants of an adsorbate by finite differences in the DFT code, 2 runs (73 atoms): 532 to 1,033 s each on 16 vCPUs (AMD EPYC, Intel Xeon)."]}